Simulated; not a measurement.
{"title": "Ligand exchange on a hydrogen-ended face, on Si₀.₅Ge₀.₅(100)-(2×1), with one H on each dimer atom: SiMe₃(NMe₂) binds at Si–H and loses NMe₂ as HNMe₂", "sort": "ligand exchange on a hydrogen-ended face", "process": "Steps of this sort occur in an inhibitor's adsorption for area-selective deposition. These molecules and this surface are one of many combinations that were calculated for comparison, and need not be a working process.", "equation": "Si–H* + SiMe₃(NMe₂) → Si–SiMe₃* + HNMe₂", "notation": "A star marks what is bound to the surface. Me is methyl and NMe₂ is dimethylamido.", "surface": "Si₀.₅Ge₀.₅(100)-(2×1), with one H on each dimer atom", "molecules": ["SiMe₃(NMe₂), (dimethylamino)trimethylsilane (DMATMS)", "HNMe₂, dimethylamine"], "series": [{"series": "on several surfaces: SiMe₃(NMe₂) binds at X–H and loses NMe₂ as HNMe₂", "what_changes": "the surface", "here": "Si₀.₅Ge₀.₅(100)-(2×1), with one H on each dimer atom"}, {"series": "on Si₀.₅Ge₀.₅(100)-(2×1), with one H on each dimer atom: a precursor of Si binds at Si–H and loses NMe₂ as HNMe₂", "what_changes": "the rest of the precursor", "here": "SiMe₃(NMe₂)"}], "method": {"slab": "The slab was cut from the bulk crystal, with 7 atomic layers and an H-capped back. The lowest 2 layers and their H are held. The cell has r²SCAN+rVV10's own lattice constants. The alloy is one random arrangement, with each layer half Ge and every dimer Si–Ge, whereas Ge gathers at a real face. For this record DFT relaxed all but the 32 held atoms of the slab's 80 (Ge₂₈Si₂₈H₂₄), in a periodic cell of 11.07 by 11.07 Å at 90° (1.22 nm²) that is 27.5 Å high.", "dft": "Plane-wave PAW DFT in our DFT code, with a cutoff of 510 eV (around which the plane waves fade out), a 2×2 mesh of k-points shifted from Γ by 0.5 and 0.5 of a step, Gaussian smearing of 0.01 eV and a dipole correction. Each gas is one molecule in a box, at the same cutoff. Structures were converged on r²SCAN+rVV10's own forces, to 0.03 eV/Å unless a doubt says otherwise, by our optimiser, in which a learned potential only chooses the next point. Each energy is then a single point with a search for lower electronic states, magnetic ones included. The values in HSE06-D3(BJ), rev-vdW-DF2, RPBE and ωB97M-V are such single points on r²SCAN+rVV10's structures, and not those methods' own minima or saddles. RPBE has no dispersion term, so can put a state that dispersion binds, as it does a large adsorbed molecule, far too high. The values on a finer k-mesh are single points on the same structures. VASP 6.6.1 repeated r²SCAN+rVV10's single points, with its own PAW datasets and a cutoff of 600 eV.", "search": "Paths were searched with the potential PET-MAD (PET-MAD-S 1.6, learned from r²SCAN without spin), with D3(BJ) added. From 3 choices of reacting atoms it relaxed 212 poses with the bonds half made, tried to climb from 29 of them to saddles, and drove the bonds from 20 other starts, and found 27 paths, repeats included. The choices were of these sorts: at a SiH bonded to three Ge, with that group's own hydrogen; at a SiH bonded to two Ge and one Si, with that group's own hydrogen; at a SiH bonded to one Ge and two Si, with that group's own hydrogen. A second learned potential made 135 further searches for saddles and relaxed 200 poses of the adsorbed gas. 7 of the lowest paths were then tried in DFT. The record gives one that runs downhill from the gas if there is one, and otherwise the lowest, preferring those without side reactions. Each saddle has a negative curvature in DFT, and was followed down on both sides. A lower path, or another reaction altogether, may exist. Any barrier between the gas and the path's start wasn't searched for in DFT.", "clusters": "A value “on a cluster” is the slab's in ωB97M-V, plus the named method's less ωB97M-V's on C5H25Ge3NSi2, which is cut from each structure around the reacting atoms, with H on its 8 cut bonds. A gas is its own cluster. Those runs are our DFT code's, all-electron and scalar-relativistic, with the functionals in x2c-TZVPPall with added diffuse functions, and with no counterpoise correction. CCSD(T) is on restricted Hartree–Fock orbitals, with a frozen core and frozen natural orbitals, in x2c-TZVPPall, and MP2 adds the step to x2c-QZVPPall with diffuse functions, without extrapolating. Whatever the cluster leaves out, such as most of a molecule's binding by dispersion, stays the hybrid's. As a test of the cut, the change from r²SCAN+rVV10 to ωB97M-V in the barrier differs by 0.04 eV between cluster and slab, or 3% of that value.", "zero_point_terms": "They are harmonic, from the vibrations of 12 atoms at and around the reacting bonds, with all the others held. Each is for r²SCAN+rVV10's own states, and needn't suit a method whose value is between others. None is given for a value whose free molecule isn't wholly among those atoms.", "warnings": "The optimiser's points go through the program's interface for dynamics, which can warn of a trajectory's energy whenever the search jumps to an unrelated structure. A real change of electronic state at a given structure shows against its single point, and is then listed as a doubt."}, "known_errors": ["This sort of step hasn't been checked against measurements. Where 17 of our saddles' energies from the gas were set against experiments, mostly for small molecules on silicon and metals, r²SCAN+rVV10 was off by 0.38 eV on average (70% of their mean size), and too low in 16. On the same structures the error was 0.30 eV (55%) in rev-vdW-DF2, 0.28 eV (51%) in RPBE.", "In 97 random steps of this kind, searched with one potential, a second search with twice the tries found a path more than 0.1 eV lower, or one with no barrier, in 16, where barriers averaged 0.9 eV. Three slower ones hadn't ended, and neither search can find a mechanism that wasn't among its routes.", "On our structures, mostly of non-metals, VASP's single points repeated 133 of r²SCAN+rVV10's barriers to 0.008 eV on average (1% of their mean size), and 159 reaction energies to 0.012 eV (1%). A finer k-mesh moved such values by under 0.01 eV on average (under 1%), and by 0.17 eV at most.", "Energies are electronic ones, extrapolated to no smearing, with no zero-point, thermal or entropy terms and no spin–orbit coupling. They hold for this slab and coverage, and the slab's size wasn't varied for this case."], "reacting_bonds": {"site_and_mechanism": "at a SiH bonded to three Ge, with that group's own hydrogen", "bonds_to_form": ["H77–N95", "Si81–Si53"], "bonds_to_break": ["Si53–H77"], "bonds_free_to_break_or_stay": ["Si81–N95"]}, "outcome": "One saddle was found on the path.", "values": [{"quantity": "barrier", "definition": "The energy of the saddle less that of the path's start.", "eV": {"r²SCAN+rVV10": 1.17, "CCSD(T) on a cluster": 1.23, "HSE06-D3(BJ)": 1.12, "rev-vdW-DF2": 1.13, "RPBE": 1.57, "ωB97M-V": 1.27, "r²SCAN+rVV10 on a finer k-mesh": 1.17, "r²SCAN+rVV10 in VASP": 1.19}, "agreement": "The slab's 4 methods with dispersion span 0.15 eV, or 13% of r²SCAN+rVV10's value.", "zero_point_term_to_add_eV": {"r²SCAN+rVV10": 0.11}}, {"quantity": "saddle's energy from the gas", "definition": "The energy of the saddle less that of the reactants apart. It's negative where the saddle lies below the gas's level.", "eV": {"r²SCAN+rVV10": 0.73, "CCSD(T) on a cluster": 0.72, "HSE06-D3(BJ)": 0.55, "rev-vdW-DF2": 0.69, "RPBE": 1.92, "ωB97M-V": 0.74, "r²SCAN+rVV10 on a finer k-mesh": 0.73, "r²SCAN+rVV10 in VASP": 0.72}, "agreement": "The slab's 4 methods with dispersion agree on the sign, and span 0.19 eV, or 26% of r²SCAN+rVV10's value. RPBE, without dispersion, has the same sign as r²SCAN+rVV10."}, {"quantity": "reverse barrier", "definition": "The energy of the saddle less that of the path's end.", "eV": {"r²SCAN+rVV10": 0.94, "CCSD(T) on a cluster": 1.02, "HSE06-D3(BJ)": 1.07, "rev-vdW-DF2": 0.94, "RPBE": 1.37, "ωB97M-V": 0.99, "r²SCAN+rVV10 on a finer k-mesh": 0.94, "r²SCAN+rVV10 in VASP": 0.95}, "agreement": "The slab's 4 methods with dispersion span 0.13 eV, or 14% of r²SCAN+rVV10's value.", "zero_point_term_to_add_eV": {"r²SCAN+rVV10": 0.0}}, {"quantity": "largest rise", "definition": "Each method's own largest rise from one state to a later one, between the reactants and the products, among the states that it calculated. In r²SCAN+rVV10 it's from the path's start to the saddle.", "eV": {"r²SCAN+rVV10": 1.17, "CCSD(T) on a cluster": 1.23, "HSE06-D3(BJ)": 1.12, "rev-vdW-DF2": 1.13, "RPBE": 1.92, "ωB97M-V": 1.27, "r²SCAN+rVV10 on a finer k-mesh": 1.17, "r²SCAN+rVV10 in VASP": 1.19}, "agreement": "The slab's 4 methods with dispersion span 0.15 eV, or 13% of r²SCAN+rVV10's value.", "zero_point_term_to_add_eV": {"r²SCAN+rVV10": 0.11}}, {"quantity": "adsorption energy", "definition": "The energy of the path's start less that of the reactants apart. It's negative where the gas binds, before it reacts. Only places near the reacting sites were searched.", "eV": {"r²SCAN+rVV10": -0.45, "CCSD(T) on a cluster": -0.52, "HSE06-D3(BJ)": -0.57, "rev-vdW-DF2": -0.43, "RPBE": 0.35, "ωB97M-V": -0.53, "r²SCAN+rVV10 on a finer k-mesh": -0.45, "r²SCAN+rVV10 in VASP": -0.46}, "agreement": "The slab's 4 methods with dispersion agree on the sign, and span 0.14 eV, or 31% of r²SCAN+rVV10's value. RPBE, without dispersion, has the opposite sign to r²SCAN+rVV10."}, {"quantity": "reaction energy", "definition": "The energy of the products apart less that of the reactants apart. It's negative where the step releases energy. The surface after was relaxed from this path's end, and may not be in its lowest form.", "eV": {"r²SCAN+rVV10": 0.09, "CCSD(T) on a cluster": 0.05, "HSE06-D3(BJ)": -0.18, "rev-vdW-DF2": 0.04, "RPBE": 0.33, "ωB97M-V": 0.1, "r²SCAN+rVV10 on a finer k-mesh": 0.09, "r²SCAN+rVV10 in VASP": 0.08}, "agreement": "The slab's 4 methods with dispersion disagree on the sign, and span 0.28 eV. RPBE, without dispersion, has the same sign as r²SCAN+rVV10."}, {"quantity": "reaction energy before anything leaves", "definition": "The energy of the path's end less that of the reactants apart.", "eV": {"r²SCAN+rVV10": -0.22, "CCSD(T) on a cluster": -0.31, "HSE06-D3(BJ)": -0.53, "rev-vdW-DF2": -0.25, "RPBE": 0.55, "ωB97M-V": -0.25, "r²SCAN+rVV10 on a finer k-mesh": -0.22, "r²SCAN+rVV10 in VASP": -0.23}, "agreement": "The slab's 4 methods with dispersion agree on the sign, and span 0.31 eV, or 141% of r²SCAN+rVV10's value. RPBE, without dispersion, has the opposite sign to r²SCAN+rVV10."}, {"quantity": "desorption energy of what leaves", "definition": "The energy of the products apart less that of the path's end. It includes the surface's relaxation afterwards, and no barrier to it was searched for.", "eV": {"r²SCAN+rVV10": 0.3, "CCSD(T) on a cluster": 0.36, "HSE06-D3(BJ)": 0.35, "rev-vdW-DF2": 0.29, "RPBE": -0.22, "ωB97M-V": 0.35, "r²SCAN+rVV10 on a finer k-mesh": 0.3, "r²SCAN+rVV10 in VASP": 0.31}, "agreement": "The slab's 4 methods with dispersion agree on the sign, and span 0.06 eV, or 20% of r²SCAN+rVV10's value. RPBE, without dispersion, has the opposite sign to r²SCAN+rVV10."}], "notes": ["A separate search over sites and conformers found no product of this equation alone that lies more than 0.05 eV below this path's.", "No rate is given, since the barrier or the vibrations that were calculated don't support one."], "states": {"about": "All of these are r²SCAN+rVV10's, unless a key names another method. An atom's number is its place in the cell, and a bonded neighbour is any atom within about 1.3 times the sum of the covalent radii, which at a saddle can be a mere contact. Energies count from the surface before the step, with any arriving gas far away. An imaginary wavenumber is from DFT's curvature along a direction that the optimiser's model gave, so its size is a lower limit. Stiff vibrations are the harmonic ones above 1300 cm⁻¹, of the atoms around the reacting bonds alone. Bader's charges are left out where their basins were doubtful, and on a slab with covalent bonds between like atoms, where their signs can mislead. Löwdin's are on another scale, and are too positive by the electrons that their orbitals miss, as their mean shows. A slab's gap and edges are those of the whole thin slab at its k-points, surface states and underside included, so they aren't the material's own. Those points omit Γ, so they can overstate even the slab's gap, and serve only to compare states. Where a molecule has no bound empty level, its LUMO is a state of its box. The dipole is the whole cell's, and is positive where its positive end is on top.", "in_order": [{"state": "the surface before the step", "is": "a minimum", "lengths_Å": {"Si53–H77": 1.49}, "stiff_vibrations_per_cm": [2160], "bonded_neighbours_Å": {"Si53": "H77 1.49, Ge46 2.38, Ge45 2.39, Ge50 2.44", "H77": "Si53 1.49"}, "loewdin_charges_e": {"Si53": 0.23, "H77": -0.05, "mean of all atoms": 0.03}, "gap_eV": {"r²SCAN+rVV10": 1.68, "HSE06-D3(BJ)": 2.07}, "band_edges_from_the_vacuum_eV": {"r²SCAN+rVV10": {"highest_filled": -5.06, "lowest_empty": -3.38}, "HSE06-D3(BJ)": {"highest_filled": -5.27, "lowest_empty": -3.2}}, "dipole_e_Å": 0.01}, {"state": "the arriving gas", "is": "a molecule of SiC₅H₁₅N", "lengths_Å": {"Si81–N95": 1.73}, "bonded_neighbours_Å": {"Si81": "N95 1.73, C86 1.87, C82 1.87, C90 1.88", "N95": "C96 1.45, C94 1.45, Si81 1.73"}, "loewdin_charges_e": {"Si81": 1.33, "N95": -0.48, "mean of all atoms": 0.03}, "homo_lumo_gap_eV": {"r²SCAN+rVV10": 4.76, "HSE06-D3(BJ)": 5.12}}, {"state": "the path's start", "is": "a minimum", "energy_eV": -0.45, "lengths_Å": {"H77–N95": 2.33, "Si81–Si53": 4.36, "Si53–H77": 1.49, "Si81–N95": 1.73}, "stiff_vibrations_per_cm": [2157], "bonded_neighbours_Å": {"Si53": "H77 1.49, Ge46 2.38, Ge45 2.39, Ge50 2.44", "H77": "Si53 1.49", "Si81": "N95 1.73, C86 1.87, C90 1.87, C82 1.87", "N95": "C94 1.44, C96 1.44, Si81 1.73"}, "loewdin_charges_e": {"Si53": 0.21, "H77": -0.05, "Si81": 1.31, "N95": -0.47, "mean of all atoms": 0.03}, "gap_eV": {"r²SCAN+rVV10": 1.67, "HSE06-D3(BJ)": 2.07}, "dipole_e_Å": 0.13}, {"state": "the saddle", "is": "a saddle", "energy_eV": 0.73, "lengths_Å": {"H77–N95": 1.02, "Si81–Si53": 2.58, "Si53–H77": 2.6, "Si81–N95": 2.3}, "angles_deg": {"Si53–H77–N95": 112, "Si81–N95–H77": 100, "H77–Si53–Si81": 62, "N95–Si81–Si53": 80}, "imaginary_wavenumber_per_cm": 69, "stiff_vibrations_per_cm": [1453, 3406], "bonded_neighbours_Å": {"Si53": "Ge46 2.43, Ge45 2.43, Ge50 2.47, Si81 2.58", "H77": "N95 1.02", "Si81": "C90 1.89, C86 1.90, C82 1.91, N95 2.30, Si53 2.58", "N95": "H77 1.02, C96 1.47, C94 1.47, Si81 2.30"}, "loewdin_charges_e": {"Si53": -0.02, "H77": 0.3, "Si81": 1.02, "N95": -0.3, "mean of all atoms": 0.03}, "gap_eV": {"r²SCAN+rVV10": 1.66, "HSE06-D3(BJ)": 2.05}, "dipole_e_Å": 0.44}, {"state": "the path's end", "is": "a minimum", "energy_eV": -0.22, "lengths_Å": {"H77–N95": 1.01, "Si81–Si53": 2.36, "Si53–H77": 7.54, "Si81–N95": 6.74}, "stiff_vibrations_per_cm": [1475, 3501], "bonded_neighbours_Å": {"Si53": "Si81 2.36, Ge46 2.39, Ge45 2.40, Ge50 2.45", "H77": "N95 1.01", "Si81": "C82 1.87, C90 1.87, C86 1.87, Si53 2.36", "N95": "H77 1.01, C96 1.45, C94 1.45"}, "loewdin_charges_e": {"Si53": 0.04, "H77": 0.3, "Si81": 0.98, "N95": -0.39, "mean of all atoms": 0.03}, "gap_eV": {"r²SCAN+rVV10": 1.67, "HSE06-D3(BJ)": 2.07}, "dipole_e_Å": 0.09}, {"state": "the surface after the step", "is": "a minimum", "lengths_Å": {"Si81–Si53": 2.36}, "bonded_neighbours_Å": {"Si53": "Si81 2.36, Ge46 2.40, Ge45 2.40, Ge50 2.45", "Si81": "C82 1.87, C86 1.87, C90 1.87, Si53 2.36"}, "loewdin_charges_e": {"Si53": 0.04, "Si81": 0.98, "mean of all atoms": 0.03}, "gap_eV": {"r²SCAN+rVV10": 1.67, "HSE06-D3(BJ)": 2.07}, "band_edges_from_the_vacuum_eV": {"r²SCAN+rVV10": {"highest_filled": -4.76, "lowest_empty": -3.09}, "HSE06-D3(BJ)": {"highest_filled": -4.98, "lowest_empty": -2.92}}, "dipole_e_Å": 0.21}, {"state": "the leaving gas", "is": "a molecule of C₂H₇N", "lengths_Å": {"H77–N95": 1.01}, "stiff_vibrations_per_cm": [1478, 3515], "bonded_neighbours_Å": {"H77": "N95 1.01", "N95": "H77 1.01, C94 1.45, C96 1.45"}, "loewdin_charges_e": {"H77": 0.31, "N95": -0.41, "mean of all atoms": 0.04}, "homo_lumo_gap_eV": {"r²SCAN+rVV10": 5.14, "HSE06-D3(BJ)": 5.59}}]}, "structures": {"about": "Positions in Å of the reacting groups and the atoms that hold them, with the vacuum along +z. The slab is periodic in its plane, so two bonded atoms may be printed a cell apart. The minima and saddles are r²SCAN+rVV10's.", "the path's start": "Ge45 9.63 4.24 13.85; Ge46 12.35 6.99 13.92; Ge50 8.80 7.78 15.12; Si53 10.53 6.05 15.12; H77 10.87 5.63 16.51; Si81 10.76 4.35 19.13; C82 11.07 3.81 20.90; H83 10.89 4.64 21.60; H84 10.42 2.98 21.19; H85 12.11 3.48 21.04; C86 9.00 4.95 18.99; H87 8.31 4.11 19.16; H88 8.78 5.36 18.00; H89 8.75 5.71 19.73; C90 11.04 2.87 18.02; H91 11.00 3.14 16.96; H92 10.28 2.11 18.21; H93 12.01 2.39 18.20; C94 11.51 7.03 18.76; N95 11.82 5.63 18.63; C96 13.16 5.40 18.14; H97 10.49 7.18 19.13; H98 11.58 7.54 17.79; H99 12.20 7.54 19.45; H100 13.38 4.33 18.08; H101 13.91 5.87 18.78; H102 13.28 5.82 17.13", "the saddle": "Ge45 9.65 4.29 13.91; Ge46 12.29 6.95 13.97; Ge50 8.82 7.79 15.13; Si53 10.53 6.03 15.36; H77 12.35 7.01 16.94; Si81 10.64 5.13 17.78; C82 10.97 5.12 19.66; H83 10.79 6.08 20.16; H84 10.26 4.41 20.09; H85 11.97 4.78 19.92; C86 8.76 5.44 17.93; H87 8.33 4.68 18.58; H88 8.21 5.44 16.99; H89 8.59 6.41 18.39; C90 11.08 3.35 17.36; H91 10.97 3.07 16.31; H92 10.43 2.70 17.95; H93 12.11 3.13 17.66; C94 12.97 7.20 18.86; N95 12.57 6.38 17.71; C96 13.67 5.53 17.25; H97 12.15 7.86 19.14; H98 13.84 7.81 18.61; H99 13.22 6.56 19.70; H100 13.36 4.97 16.37; H101 13.93 4.81 18.04; H102 14.56 6.12 17.00", "the path's end": "Ge45 9.63 4.25 13.86; Ge46 12.34 6.97 13.94; Ge50 8.83 7.77 15.12; Si53 10.54 6.02 15.20; H77 16.13 10.08 18.43; Si81 11.00 5.29 17.40; C82 12.61 6.04 18.00; H83 12.55 7.13 18.07; H84 12.86 5.65 18.99; H85 13.44 5.80 17.33; C86 9.59 5.81 18.52; H87 9.74 5.42 19.53; H88 8.63 5.43 18.15; H89 9.51 6.90 18.59; C90 11.15 3.42 17.39; H91 10.17 2.95 17.27; H92 11.58 3.08 18.34; H93 11.80 3.07 16.59; C94 18.16 10.06 18.43; N95 16.87 9.41 18.60; C96 16.71 8.27 17.73; H97 18.20 10.97 19.04; H98 18.39 10.33 17.39; H99 18.95 9.39 18.78; H100 15.73 7.82 17.87; H101 17.47 7.52 17.98; H102 16.83 8.50 16.65"}, "run_times": ["search for the step's paths with the learned potential PET-MAD and D3(BJ) (102 atoms): 4,059 s on 16 vCPUs (AMD EPYC).", "first guesses at the step's saddles with the learned potential PET-MAD and D3(BJ) (102 atoms): 191 s on 16 vCPUs (Intel Xeon).", "searches for saddles and their ends with a learned potential, and not DFT, 3 runs (102 atoms): 14 to 241 s each on one shared H100.", "relaxations with a learned potential, and not DFT, 2 runs (92 to 102 atoms): 22 to 31 s each on one shared H100.", "checks of the proposed structures with the learned potential PET-MAD and D3(BJ), 2 runs (102 atoms): 52 to 96 s each on 8 vCPUs (AMD EPYC, Intel Xeon).", "r²SCAN+rVV10 relaxation in our DFT code, with the learned potential PET-MAD choosing the steps, 9 runs (80 to 102 atoms): 56 to 90 s each on 16 vCPUs (AMD EPYC).", "r²SCAN+rVV10 single point in our DFT code, with a search for lower electronic states, 13 runs (80 to 102 atoms): 91 to 280 s each on 16 vCPUs (AMD EPYC, Intel Xeon).", "r²SCAN+rVV10 relaxation of a molecule in our DFT code, with the learned potential PET-MAD choosing the steps, 3 runs (10 to 22 atoms): 26 to 36 s each on 8 vCPUs (AMD EPYC).", "r²SCAN+rVV10 single point of a molecule in our DFT code, with a search for lower electronic states, 5 runs (10 to 22 atoms): 21 to 36 s each on 8 vCPUs (AMD EPYC).", "r²SCAN+rVV10 search for saddles and their ends in our DFT code, with the learned potential PET-MAD choosing the steps (102 atoms): 1,845 s on 16 vCPUs (AMD EPYC).", "search for the lowest product with the learned potential PET-MAD and D3(BJ) (102 atoms): 456 s on 16 vCPUs (AMD EPYC).", "rev-vdW-DF2 single point of a molecule in our DFT code, with a search for lower electronic states, 2 runs (10 to 22 atoms): 13 to 20 s each on 8 vCPUs (AMD EPYC).", "RPBE single point of a molecule in our DFT code, with a search for lower electronic states, 2 runs (10 to 22 atoms): 8 to 12 s each on 8 vCPUs (AMD EPYC).", "HSE06-D3(BJ) single point of a molecule in our DFT code, with a search for lower electronic states (22 atoms): 12 s on one H200.", "ωB97M-V single point of a molecule in our DFT code, with a search for lower electronic states (22 atoms): 13 s on one H200.", "HSE06-D3(BJ) single point of a molecule in our DFT code, with a search for lower electronic states (10 atoms): 20 s on 8 vCPUs (AMD EPYC).", "ωB97M-V single point of a molecule in our DFT code, with a search for lower electronic states (10 atoms): 52 s on 8 vCPUs (AMD EPYC).", "rev-vdW-DF2 single point in our DFT code, with a search for lower electronic states (80 atoms): 52 s on 16 vCPUs (AMD EPYC).", "RPBE single point in our DFT code, with a search for lower electronic states (80 atoms): 60 s on 16 vCPUs (AMD EPYC).", "HSE06-D3(BJ) single point in our DFT code, with a search for lower electronic states (80 atoms): 22 s on one H200.", "ωB97M-V single point in our DFT code, with a search for lower electronic states (80 atoms): 41 s on one H200.", "rev-vdW-DF2 single points on 4 structures in our DFT code, with a search for lower electronic states (102 atoms): 325 s on 16 vCPUs (AMD EPYC).", "RPBE single points on 4 structures in our DFT code, with a search for lower electronic states (102 atoms): 259 s on 16 vCPUs (AMD EPYC).", "HSE06-D3(BJ) single points on 4 structures in our DFT code, with a search for lower electronic states (102 atoms): 96 s on one H100.", "ωB97M-V single points on 4 structures in our DFT code, with a search for lower electronic states (102 atoms): 200 s on one H200.", "r²SCAN+rVV10 single points on 4 structures in our DFT code, with a search for lower electronic states (102 atoms): 1,217 s on 16 vCPUs (AMD EPYC).", "r²SCAN+rVV10 force constants by finite differences in our DFT code, 5 runs (80 to 102 atoms): 317 to 1,023 s each on 16 vCPUs (AMD EPYC).", "r²SCAN+rVV10 force constants by finite differences in our DFT code, 2 runs (10 to 22 atoms): 60 to 260 s each on 8 vCPUs (AMD EPYC).", "single points of a molecule or a capped cluster in HSE06-D3(BJ), ωB97M-V, r²SCAN+rVV10, in a triple-zeta basis, in our DFT code, 7 runs (10 to 36 atoms): 9 to 72 s each on 8 vCPUs (AMD EPYC).", "CCSD(T) of a molecule or a capped cluster in a triple-zeta basis, with MP2 in a quadruple-zeta one, in our DFT code, 2 runs (14 to 22 atoms): 35 to 127 s each on 16 vCPUs (AMD EPYC).", "CCSD(T) of a molecule or a capped cluster in a triple-zeta basis, with MP2 in a quadruple-zeta one, in our DFT code, 4 runs (26 to 36 atoms): 159 to 520 s each on 32 vCPUs (AMD EPYC).", "CCSD(T) of a molecule or a capped cluster in a triple-zeta basis, with MP2 in a quadruple-zeta one, in our DFT code (10 atoms): 20 s on 8 vCPUs (AMD EPYC)."]}